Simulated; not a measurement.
{"formula": "SrPu(PO4)2", "space_group": "C2/m", "property": "band gap", "method": {"name": "HSE06, without phonons or spin–orbit coupling", "program": "dft", "known_error": "We have no test on such magnets, and in our tests on four magnetic dioxides of actinides HSE06 missed the measured gap by 0.3 eV on average."}, "notes": ["The least direct gap is taken within one spin.", "Spin–orbit coupling, which is left out, splits a partly filled f shell, and may change this gap markedly.", "Coordinates of k are in the reciprocal axes of the conventional cell.", "The remaining notes are on the crystal's structure and ground state.", "A partly filled 5f shell has several states in r²SCAN, and a calculation can end in one that is up to 0.1 eV per atom above the lowest, with another gap and another ranking of the magnetic orders.", "r²SCAN puts the filled 5f levels of plutonium too high and the empty ones too low, so the real gap may be much wider than r²SCAN's, as it was by 1.5 to 2 eV in our tests of three dioxides.", "r²SCAN can choose the wrong magnetic order, or give one to a crystal that really has none."], "caution": "The crystal's structure or ground state is in some doubt; see the notes after the results.", "structure": {"cell": {"a": 8.007, "b": 5.335, "c": 7.983, "beta": 91.79}, "sites": [["Sr", "2a", 0, 0, 0], ["Pu", "2c", 0, 0, 0.5], ["P", "4i", 0.3825, 0, 0.7389], ["O", "4i", 0.2673, 0, 0.5789], ["O", "4i", 0.2995, 0, 0.9051], ["O", "8j", 0.0076, 0.2612, 0.2758]], "relaxed_in": "r²SCAN", "starting_structure": "a calculated one from the Open Quantum Materials Database"}, "values": {"band_gap_eV": 2.97, "gap_type": "indirect", "valence_top_at": "Γ", "conduction_bottom_at": "zone-boundary point k = (1, 0, 0)", "least_direct_gap_eV": 3.06, "least_direct_gap_at": "Γ", "band_gap_with_spin_orbit_eV": null}, "ground_state": {"method": "r²SCAN", "program": "dft", "energy_above_hull_meV_per_atom": 10, "band_gap_eV": 1.28, "band_gap_with_spin_orbit_eV": 1.3, "magnetic_order": "ferromagnetic", "kind_of_order_is_decided_in_this_method": false}, "notes_on_the_results": {"notes": ["Both edges belong to the majority spin.", "HSE06 with spin–orbit coupling isn't set up here for magnets. The change that the coupling makes in r²SCAN would leave a gap of 2.99 eV, but what it does to this partly filled shell there needn't hold in HSE06.", "The remaining notes are on the crystal's structure and ground state.", "The ground state's moments on plutonium are the spins alone, without the orbital moments that spin–orbit coupling brings. The real moments on plutonium, and their order, may be quite different, or they may vanish.", "The magnetic order is undecided, since the lowest states are too close to rank with confidence."]}, "run_times": {"this_property": ["HSE06 single point with band energies (12 atoms, 48 k-points, bands at 4 k-points, spin-polarised): 4.7 min on 16 vCPUs (Intel Xeon).", "PBEsol+U single point, 2 runs (12 atoms, 18 k-points, spin-polarised): 10 to 20 s each on 4 vCPUs (Intel Xeon).", "PBEsol+U search for the lowest filling of the orbitals (12 atoms, 18 k-points, spin-polarised, light settings): 29 s on 4 vCPUs (Intel Xeon).", "HSE06 single point with band energies, with its SCF unconverged, 2 runs (12 atoms, 48 k-points, bands at 4 k-points, spin-polarised): 85 s to 2.2 min each on 16 vCPUs (Intel Xeon).", "Together these used 2.3 vCPU-hours."]}}